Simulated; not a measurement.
{"formula": "CsPb(BF4)3", "space_group": "Cm", "property": "refractive index and optical absorption", "method": {"name": "r²SCAN by independent particles, moved to HSE06's gap, without excitons, local fields, phonons or spin–orbit coupling", "program": "dft", "known_error": "In our tests on 54 crystals with direct gaps over 1.2 eV, it missed the refractive index measured below the gap by 3% on average, while Abbe numbers were about a quarter too high, and absorption near the edge was often only half the measured."}, "notes": ["The onsets share the error of HSE06's gap. In our tests on ten halides of Tl or Pb, HSE06 without spin–orbit coupling missed the measured gap by 0.3 eV on average, either way.", "In our tests on five halides of Tl or Pb, HSE06's gap with the coupling was 0.4 to 1.0 eV narrower than the measured one.", "Coordinates of k are in the reciprocal axes of the conventional cell.", "The remaining notes are on the crystal's structure and ground state.", "Without spin–orbit coupling, the gap in r²SCAN of a halide of Tl or Pb is typically about 10% too narrow.", "With spin–orbit coupling a gap in r²SCAN is usually too narrow, so it needn't be nearer the real one than the gap without."], "caution": "Some of these results are doubtful; see the notes after them.", "structure": {"cell": {"a": 9.027, "b": 9.438, "c": 6.502, "beta": 76.68}, "sites": [["Cs", "2a", 0.048, 0, -0.2038], ["Pb", "2a", 0.5925, 0, 0.4254], ["B", "2a", 0.4499, 0, 0.9214], ["B", "4b", 0.3797, 0.2794, 0.4072], ["F", "2a", 0.3021, 0, 1.0329], ["F", "2a", 0.5542, 0, 0.053], ["F", "4b", -0.0196, 0.3799, 0.7869], ["F", "4b", 0.0363, 0.2114, 0.3947], ["F", "4b", 0.3396, 0.1361, 0.4268], ["F", "4b", 0.2981, 0.3534, 0.5854], ["F", "4b", 0.3433, 0.3396, 0.228]], "relaxed_in": "r²SCAN", "starting_structure": "a calculated one from the Materials Project"}, "values": {"refractive_index_at_long_wavelengths": 1.42, "electronic_permittivity": 2.01, "refractive_index_at_589_nm": 1.43, "birefringence_at_long_wavelengths": 0.006, "birefringence_at_589_nm": 0.007, "abbe_number": 77, "onset_of_direct_absorption_at_1_per_μm_eV": 8.54, "onset_above_band_gap_eV": 0.0, "onset_of_direct_absorption_at_10_per_μm_eV": 8.55, "direct_absorption_at_589_nm_per_μm": 0, "efficiency_of_an_ideal_solar_cell_0.5_μm_thick_by_direct_absorption_percent": 0.0}, "ground_state": {"method": "r²SCAN", "program": "dft", "energy_above_hull_meV_per_atom": 11, "magnetic_order": "none"}, "notes_on_the_results": {"notes": ["Every transition is moved up by 0.96 eV, which makes the least direct gap 8.54 eV, as in HSE06. That is also its band gap.", "The transition across r²SCAN's least direct gap, at the zone-boundary point k = (1, 0, 0.5), is allowed: its Kane energy 2|p|²/m is 2.56 eV, as a mean over polarisations.", "The polarisations' onsets lie close together: their spread, from where one reaches 1 per μm to where all do, is 0.06 eV.", "Up to 16 eV, the mean ε₂, smoothed by 0.1 eV, has peaks of 2.8 at 8.7 eV, 2.3 at 9.3 eV, 1.3 at 10.0 eV and 1.2 at 13.3 eV.", "Spin–orbit coupling, which is left out, narrows the least direct gap by 1.28 eV, and may move the onsets by as much.", "The remaining notes are on the crystal's structure and ground state.", "The crystal's relaxation moved far from the starting structure."]}, "run_times": {"this_property": ["HSE06 single point with band energies (17 atoms, 3×3×3 k-mesh, bands at 7 k-points): 35 s on 16 vCPUs (Intel Xeon).", "r²SCAN single point with independent-particle optics (17 atoms, 60 k-points, 126 bands, k·p interpolation between the k-points): 49 s on 4 vCPUs (Intel Xeon).", "r²SCAN single point with independent-particle optics (17 atoms, 60 k-points, 1 k-point for the optics, 45 empty bands): 44 s on 4 vCPUs (Intel Xeon).", "Together these used 16 vCPU-minutes."]}}